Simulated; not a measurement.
{"series": "the step X–H + HF → X–F + H₂ (X is the site's own atom), at the dangling bonds in a stack of Al₂O₃ on cation-terminated In₀.₅Ga₀.₅As(001)", "what_changes": "the site", "about": "These values are gathered from the members' own records, and the series may have further members that aren't given here. A pair of members is compared in the methods that have both. The methods disagree on it if two put it in opposite orders, each by more than any stated margin, and it's otherwise too close to tell if one is within that margin. Signs are counted likewise. A percentage is null where the mean size is within the margin. Agreement between methods doesn't show that they're right.", "quantities": [{"quantity": "the barrier from the start, in eV", "methods_and_checks": ["Plane-wave PAW DFT, with waves that fade out about a cutoff of 510 eV and end at 561, the one k-point (¼, ¼, ¼) and 0.01 eV of Gaussian smearing. A learned potential proposed each route, and r²SCAN and HSE06 each relaxed its ends and its elastic band, unless a member's note says otherwise. The other hybrids are single points on HSE06's path, and the other functionals on r²SCAN's. Each member has its own lowest route, so the partner atoms can differ, as well as what the series changes. A route has a start and an end. Each is this route's own local minimum, with the reactants or the products side by side, and their lowest form can lie well under it. A site alone was relaxed once from the clean stack's structure, with no search for lower forms. Against 10 measured activation energies of H₂'s reaction with dangling bonds and of the H's loss, with zero-point terms, HSE06 was 0.35 eV off on average (16% of their size). That missed our marks, but beat predicting no change between like cases. The others' mean misses were: HISS 0.36 eV (17%), r²SCAN 0.39 eV (18%). At the Si and Ge of a channel, its barriers counted from H₂ in the gas were on average 0.33 eV too low (21%), and its energies to free an H atom 0.48 eV too high (18%). Some of the measured barriers count from H₂ dissolved in the oxide, which could move that first error by 0.1 eV (6%) either way. Those are all in Si, SiGe, SiC or SiO₂, and no other material's, passivant's or step's energy was checked. On Al₂O₃ on cation-terminated In₀.₅Ga₀.₅As(001): The disorder of so small a cell leaves a built-in field of about 0.5 V/nm in the film, in HSE06, which shifts its levels with depth."], "members": [{"member": "a dangling bond on Ga, backed by two As and one O, at H114, 0.5 Å into the In₀.₅Ga₀.₅As from interface 1, the upper cation-terminated (001) face of In₀.₅Ga₀.₅As under Al₂O₃", "HSE06": 0.47, "HISS": 0.47, "r²SCAN": 0.36, "r²SCAN+rVV10": 0.38, "RPBE": 0.47}, {"member": "a dangling bond on Ga, backed by two As and one O, at H122, 0.5 Å into the In₀.₅Ga₀.₅As from interface 2, the lower cation-terminated (001) face of In₀.₅Ga₀.₅As under Al₂O₃", "note": "The two paths differ in whether In5–F264 changes, so some of the functionals' spread may come from that.", "HSE06": 0.17, "HISS": 0.18, "r²SCAN": 0.12, "r²SCAN+rVV10": 0.13, "RPBE": 0.09}], "agreement": {"margin": 0.05, "all methods": {"on_each_member's_sign": {"agree": 2, "disagree": 0}, "on_each_pair's_order": {"agree": 1, "disagree": 0}}, "HISS against HSE06": {"on_each_member's_sign": {"agree": 2, "disagree": 0}, "on_each_pair's_order": {"agree": 1, "disagree": 0}, "mean_difference": 0.005, "mean_absolute_difference_as_percent_of_the_mean_size": 1.6, "mean_absolute_difference_in_changes_between_members_as_percent_of_their_mean_size": 3.3}, "r²SCAN against HSE06": {"on_each_member's_sign": {"agree": 2, "disagree": 0}, "on_each_pair's_order": {"agree": 1, "disagree": 0}, "mean_difference": -0.08, "mean_absolute_difference_as_percent_of_the_mean_size": 25.0, "mean_absolute_difference_in_changes_between_members_as_percent_of_their_mean_size": 20.0}, "r²SCAN+rVV10 against HSE06": {"on_each_member's_sign": {"agree": 2, "disagree": 0}, "on_each_pair's_order": {"agree": 1, "disagree": 0}, "mean_difference": -0.065, "mean_absolute_difference_as_percent_of_the_mean_size": 20.3, "mean_absolute_difference_in_changes_between_members_as_percent_of_their_mean_size": 16.7}, "RPBE against HSE06": {"on_each_member's_sign": {"agree": 2, "disagree": 0}, "on_each_pair's_order": {"agree": 1, "disagree": 0}, "mean_difference": -0.04, "mean_absolute_difference_as_percent_of_the_mean_size": 12.5, "mean_absolute_difference_in_changes_between_members_as_percent_of_their_mean_size": 26.7}}}, {"quantity": "the reverse barrier, in eV", "methods_and_checks": ["Plane-wave PAW DFT, with waves that fade out about a cutoff of 510 eV and end at 561, the one k-point (¼, ¼, ¼) and 0.01 eV of Gaussian smearing. A learned potential proposed each route, and r²SCAN and HSE06 each relaxed its ends and its elastic band, unless a member's note says otherwise. The other hybrids are single points on HSE06's path, and the other functionals on r²SCAN's. Each member has its own lowest route, so the partner atoms can differ, as well as what the series changes. A route has a start and an end. Each is this route's own local minimum, with the reactants or the products side by side, and their lowest form can lie well under it. A site alone was relaxed once from the clean stack's structure, with no search for lower forms. Against 10 measured activation energies of H₂'s reaction with dangling bonds and of the H's loss, with zero-point terms, HSE06 was 0.35 eV off on average (16% of their size). That missed our marks, but beat predicting no change between like cases. The others' mean misses were: HISS 0.36 eV (17%), r²SCAN 0.39 eV (18%). At the Si and Ge of a channel, its barriers counted from H₂ in the gas were on average 0.33 eV too low (21%), and its energies to free an H atom 0.48 eV too high (18%). Some of the measured barriers count from H₂ dissolved in the oxide, which could move that first error by 0.1 eV (6%) either way. Those are all in Si, SiGe, SiC or SiO₂, and no other material's, passivant's or step's energy was checked. On Al₂O₃ on cation-terminated In₀.₅Ga₀.₅As(001): The disorder of so small a cell leaves a built-in field of about 0.5 V/nm in the film, in HSE06, which shifts its levels with depth."], "members": [{"member": "a dangling bond on Ga, backed by two As and one O, at H114, 0.5 Å into the In₀.₅Ga₀.₅As from interface 1, the upper cation-terminated (001) face of In₀.₅Ga₀.₅As under Al₂O₃", "HSE06": 0.95, "HISS": 0.99, "r²SCAN": 0.96, "r²SCAN+rVV10": 0.97, "RPBE": 0.99}, {"member": "a dangling bond on Ga, backed by two As and one O, at H122, 0.5 Å into the In₀.₅Ga₀.₅As from interface 2, the lower cation-terminated (001) face of In₀.₅Ga₀.₅As under Al₂O₃", "note": "The two paths differ in whether In5–F264 changes, so some of the functionals' spread may come from that.", "HSE06": 0.8, "HISS": 0.87, "r²SCAN": 0.8, "r²SCAN+rVV10": 0.81, "RPBE": 0.71}], "agreement": {"margin": 0.05, "all methods": {"on_each_member's_sign": {"agree": 2, "disagree": 0}, "on_each_pair's_order": {"agree": 1, "disagree": 0}}, "HISS against HSE06": {"on_each_member's_sign": {"agree": 2, "disagree": 0}, "on_each_pair's_order": {"agree": 1, "disagree": 0}, "mean_difference": 0.055, "mean_absolute_difference_as_percent_of_the_mean_size": 6.3, "mean_absolute_difference_in_changes_between_members_as_percent_of_their_mean_size": 20.0}, "r²SCAN against HSE06": {"on_each_member's_sign": {"agree": 2, "disagree": 0}, "on_each_pair's_order": {"agree": 1, "disagree": 0}, "mean_difference": 0.005, "mean_absolute_difference_as_percent_of_the_mean_size": 0.6, "mean_absolute_difference_in_changes_between_members_as_percent_of_their_mean_size": 6.7}, "r²SCAN+rVV10 against HSE06": {"on_each_member's_sign": {"agree": 2, "disagree": 0}, "on_each_pair's_order": {"agree": 1, "disagree": 0}, "mean_difference": 0.015, "mean_absolute_difference_as_percent_of_the_mean_size": 1.7, "mean_absolute_difference_in_changes_between_members_as_percent_of_their_mean_size": 6.7}, "RPBE against HSE06": {"on_each_member's_sign": {"agree": 2, "disagree": 0}, "on_each_pair's_order": {"agree": 1, "disagree": 0}, "mean_difference": -0.025, "mean_absolute_difference_as_percent_of_the_mean_size": 7.4, "mean_absolute_difference_in_changes_between_members_as_percent_of_their_mean_size": 86.7}}}, {"quantity": "the reaction energy, in eV", "methods_and_checks": ["Plane-wave PAW DFT, with waves that fade out about a cutoff of 510 eV and end at 561, the one k-point (¼, ¼, ¼) and 0.01 eV of Gaussian smearing. A learned potential proposed each route, and r²SCAN and HSE06 each relaxed its ends and its elastic band, unless a member's note says otherwise. The other hybrids are single points on HSE06's path, and the other functionals on r²SCAN's. Each member has its own lowest route, so the partner atoms can differ, as well as what the series changes. A route has a start and an end. Each is this route's own local minimum, with the reactants or the products side by side, and their lowest form can lie well under it. A site alone was relaxed once from the clean stack's structure, with no search for lower forms. Against 10 measured activation energies of H₂'s reaction with dangling bonds and of the H's loss, with zero-point terms, HSE06 was 0.35 eV off on average (16% of their size). That missed our marks, but beat predicting no change between like cases. The others' mean misses were: HISS 0.36 eV (17%), r²SCAN 0.39 eV (18%). At the Si and Ge of a channel, its barriers counted from H₂ in the gas were on average 0.33 eV too low (21%), and its energies to free an H atom 0.48 eV too high (18%). Some of the measured barriers count from H₂ dissolved in the oxide, which could move that first error by 0.1 eV (6%) either way. Those are all in Si, SiGe, SiC or SiO₂, and no other material's, passivant's or step's energy was checked. On Al₂O₃ on cation-terminated In₀.₅Ga₀.₅As(001): The disorder of so small a cell leaves a built-in field of about 0.5 V/nm in the film, in HSE06, which shifts its levels with depth."], "members": [{"member": "a dangling bond on Ga, backed by two As and one O, at H114, 0.5 Å into the In₀.₅Ga₀.₅As from interface 1, the upper cation-terminated (001) face of In₀.₅Ga₀.₅As under Al₂O₃", "HSE06": -0.48, "HISS": -0.52, "r²SCAN": -0.59, "r²SCAN+rVV10": -0.59, "RPBE": -0.52}, {"member": "a dangling bond on Ga, backed by two As and one O, at H122, 0.5 Å into the In₀.₅Ga₀.₅As from interface 2, the lower cation-terminated (001) face of In₀.₅Ga₀.₅As under Al₂O₃", "note": "The two paths differ in whether In5–F264 changes, so some of the functionals' spread may come from that.", "HSE06": -0.62, "HISS": -0.69, "r²SCAN": -0.68, "r²SCAN+rVV10": -0.68, "RPBE": -0.61}], "agreement": {"margin": 0.05, "all methods": {"on_each_member's_sign": {"agree": 2, "disagree": 0}, "on_each_pair's_order": {"agree": 1, "disagree": 0}}, "HISS against HSE06": {"on_each_member's_sign": {"agree": 2, "disagree": 0}, "on_each_pair's_order": {"agree": 1, "disagree": 0}, "mean_difference": -0.055, "mean_absolute_difference_as_percent_of_the_mean_size": 10.0, "mean_absolute_difference_in_changes_between_members_as_percent_of_their_mean_size": 21.4}, "r²SCAN against HSE06": {"on_each_member's_sign": {"agree": 2, "disagree": 0}, "on_each_pair's_order": {"agree": 1, "disagree": 0}, "mean_difference": -0.085, "mean_absolute_difference_as_percent_of_the_mean_size": 15.5, "mean_absolute_difference_in_changes_between_members_as_percent_of_their_mean_size": 35.7}, "r²SCAN+rVV10 against HSE06": {"on_each_member's_sign": {"agree": 2, "disagree": 0}, "on_each_pair's_order": {"agree": 1, "disagree": 0}, "mean_difference": -0.085, "mean_absolute_difference_as_percent_of_the_mean_size": 15.5, "mean_absolute_difference_in_changes_between_members_as_percent_of_their_mean_size": 35.7}, "RPBE against HSE06": {"on_each_member's_sign": {"agree": 2, "disagree": 0}, "on_each_pair's_order": {"agree": 1, "disagree": 0}, "mean_difference": -0.015, "mean_absolute_difference_as_percent_of_the_mean_size": 4.5, "mean_absolute_difference_in_changes_between_members_as_percent_of_their_mean_size": 35.7}}}, {"quantity": "the top's height over the separated reactants, with the site neutral, any molecule in the gas and any carrier at the band edge of In₀.₅Ga₀.₅As, in eV", "methods_and_checks": ["Plane-wave PAW DFT, with waves that fade out about a cutoff of 510 eV and end at 561, the one k-point (¼, ¼, ¼) and 0.01 eV of Gaussian smearing. A learned potential proposed each route, and r²SCAN and HSE06 each relaxed its ends and its elastic band, unless a member's note says otherwise. The other hybrids are single points on HSE06's path, and the other functionals on r²SCAN's. Each member has its own lowest route, so the partner atoms can differ, as well as what the series changes. A route has a start and an end. Each is this route's own local minimum, with the reactants or the products side by side, and their lowest form can lie well under it. A site alone was relaxed once from the clean stack's structure, with no search for lower forms. Against 10 measured activation energies of H₂'s reaction with dangling bonds and of the H's loss, with zero-point terms, HSE06 was 0.35 eV off on average (16% of their size). That missed our marks, but beat predicting no change between like cases. The others' mean misses were: HISS 0.36 eV (17%), r²SCAN 0.39 eV (18%). At the Si and Ge of a channel, its barriers counted from H₂ in the gas were on average 0.33 eV too low (21%), and its energies to free an H atom 0.48 eV too high (18%). Some of the measured barriers count from H₂ dissolved in the oxide, which could move that first error by 0.1 eV (6%) either way. Those are all in Si, SiGe, SiC or SiO₂, and no other material's, passivant's or step's energy was checked. On Al₂O₃ on cation-terminated In₀.₅Ga₀.₅As(001): The disorder of so small a cell leaves a built-in field of about 0.5 V/nm in the film, in HSE06, which shifts its levels with depth."], "members": [{"member": "a dangling bond on Ga, backed by two As and one O, at H114, 0.5 Å into the In₀.₅Ga₀.₅As from interface 1, the upper cation-terminated (001) face of In₀.₅Ga₀.₅As under Al₂O₃", "HSE06": 0.28, "HISS": 0.26, "r²SCAN": -0.02, "r²SCAN+rVV10": -0.17, "RPBE": 0.51}, {"member": "a dangling bond on Ga, backed by two As and one O, at H122, 0.5 Å into the In₀.₅Ga₀.₅As from interface 2, the lower cation-terminated (001) face of In₀.₅Ga₀.₅As under Al₂O₃", "note": "The two paths differ in whether In5–F264 changes, so some of the functionals' spread may come from that.", "HSE06": 0.02, "HISS": 0.01, "r²SCAN": -0.3, "r²SCAN+rVV10": -0.46, "RPBE": 0.24}], "agreement": {"margin": 0.05, "all methods": {"on_each_member's_sign": {"agree": 0, "disagree": 2}, "on_each_pair's_order": {"agree": 1, "disagree": 0}}, "HISS against HSE06": {"on_each_member's_sign": {"agree": 1, "disagree": 0, "too_close_to_tell": 1}, "on_each_pair's_order": {"agree": 1, "disagree": 0}, "mean_difference": -0.015, "mean_absolute_difference_as_percent_of_the_mean_size": 10.0, "mean_absolute_difference_in_changes_between_members_as_percent_of_their_mean_size": 3.8}, "r²SCAN against HSE06": {"on_each_member's_sign": {"agree": 0, "disagree": 0, "too_close_to_tell": 2}, "on_each_pair's_order": {"agree": 1, "disagree": 0}, "mean_difference": -0.31, "mean_absolute_difference_as_percent_of_the_mean_size": 206.7, "mean_absolute_difference_in_changes_between_members_as_percent_of_their_mean_size": 7.7}, "r²SCAN+rVV10 against HSE06": {"on_each_member's_sign": {"agree": 0, "disagree": 1, "too_close_to_tell": 1}, "on_each_pair's_order": {"agree": 1, "disagree": 0}, "mean_difference": -0.465, "mean_absolute_difference_as_percent_of_the_mean_size": 310.0, "mean_absolute_difference_in_changes_between_members_as_percent_of_their_mean_size": 11.5}, "RPBE against HSE06": {"on_each_member's_sign": {"agree": 1, "disagree": 0, "too_close_to_tell": 1}, "on_each_pair's_order": {"agree": 1, "disagree": 0}, "mean_difference": 0.225, "mean_absolute_difference_as_percent_of_the_mean_size": 150.0, "mean_absolute_difference_in_changes_between_members_as_percent_of_their_mean_size": 3.8}}}, {"quantity": "the reaction energy between the separated reactants and products, in eV", "methods_and_checks": ["Plane-wave PAW DFT, with waves that fade out about a cutoff of 510 eV and end at 561, the one k-point (¼, ¼, ¼) and 0.01 eV of Gaussian smearing. A learned potential proposed each route, and r²SCAN and HSE06 each relaxed its ends and its elastic band, unless a member's note says otherwise. The other hybrids are single points on HSE06's path, and the other functionals on r²SCAN's. Each member has its own lowest route, so the partner atoms can differ, as well as what the series changes. A route has a start and an end. Each is this route's own local minimum, with the reactants or the products side by side, and their lowest form can lie well under it. A site alone was relaxed once from the clean stack's structure, with no search for lower forms. Against 10 measured activation energies of H₂'s reaction with dangling bonds and of the H's loss, with zero-point terms, HSE06 was 0.35 eV off on average (16% of their size). That missed our marks, but beat predicting no change between like cases. The others' mean misses were: HISS 0.36 eV (17%), r²SCAN 0.39 eV (18%). At the Si and Ge of a channel, its barriers counted from H₂ in the gas were on average 0.33 eV too low (21%), and its energies to free an H atom 0.48 eV too high (18%). Some of the measured barriers count from H₂ dissolved in the oxide, which could move that first error by 0.1 eV (6%) either way. Those are all in Si, SiGe, SiC or SiO₂, and no other material's, passivant's or step's energy was checked. On Al₂O₃ on cation-terminated In₀.₅Ga₀.₅As(001): The disorder of so small a cell leaves a built-in field of about 0.5 V/nm in the film, in HSE06, which shifts its levels with depth."], "members": [{"member": "a dangling bond on Ga, backed by two As and one O, at H114, 0.5 Å into the In₀.₅Ga₀.₅As from interface 1, the upper cation-terminated (001) face of In₀.₅Ga₀.₅As under Al₂O₃", "HSE06": -0.76, "HISS": -0.77, "r²SCAN": -0.97, "r²SCAN+rVV10": -1.02, "RPBE": -0.79}, {"member": "a dangling bond on Ga, backed by two As and one O, at H122, 0.5 Å into the In₀.₅Ga₀.₅As from interface 2, the lower cation-terminated (001) face of In₀.₅Ga₀.₅As under Al₂O₃", "note": "The two paths differ in whether In5–F264 changes, so some of the functionals' spread may come from that.", "HSE06": -0.97, "HISS": -1.02, "r²SCAN": -1.22, "r²SCAN+rVV10": -1.29, "RPBE": -0.91}], "agreement": {"margin": 0.05, "all methods": {"on_each_member's_sign": {"agree": 2, "disagree": 0}, "on_each_pair's_order": {"agree": 1, "disagree": 0}}, "HISS against HSE06": {"on_each_member's_sign": {"agree": 2, "disagree": 0}, "on_each_pair's_order": {"agree": 1, "disagree": 0}, "mean_difference": -0.03, "mean_absolute_difference_as_percent_of_the_mean_size": 3.5, "mean_absolute_difference_in_changes_between_members_as_percent_of_their_mean_size": 19.0}, "r²SCAN against HSE06": {"on_each_member's_sign": {"agree": 2, "disagree": 0}, "on_each_pair's_order": {"agree": 1, "disagree": 0}, "mean_difference": -0.23, "mean_absolute_difference_as_percent_of_the_mean_size": 26.6, "mean_absolute_difference_in_changes_between_members_as_percent_of_their_mean_size": 19.0}, "r²SCAN+rVV10 against HSE06": {"on_each_member's_sign": {"agree": 2, "disagree": 0}, "on_each_pair's_order": {"agree": 1, "disagree": 0}, "mean_difference": -0.29, "mean_absolute_difference_as_percent_of_the_mean_size": 33.5, "mean_absolute_difference_in_changes_between_members_as_percent_of_their_mean_size": 28.6}, "RPBE against HSE06": {"on_each_member's_sign": {"agree": 2, "disagree": 0}, "on_each_pair's_order": {"agree": 1, "disagree": 0}, "mean_difference": 0.015, "mean_absolute_difference_as_percent_of_the_mean_size": 5.2, "mean_absolute_difference_in_changes_between_members_as_percent_of_their_mean_size": 42.9}}}]}